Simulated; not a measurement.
{"formula": "Rb2ScSi4O10F", "space_group": "P2_1/m", "property": "effective masses", "method": {"name": "r²SCAN without spin–orbit coupling or phonons, as the bare bands' conductivity masses, averaged over each edge's carriers at 300 K", "program": "The DFT code and BoltzTraP2 26.3.1", "known_error": "We have no test on bands as narrow as its holes', whose masses depend strongly on the functional, and whose real carriers often hop as small polarons, while in our tests the electrons' masses of 12 semiconductors were 8% off HSE06's."}, "notes": ["A carrier's mass is the harmonic mean over directions.", "The distance to the next band is the least at one k-point, among the states within 0.1 eV of the edge.", "A density-of-states mass gives the effective density of states at 300 K, and can lie under the conductivity mass where a band isn't parabolic.", "Coordinates of k are in the reciprocal axes of the conventional cell.", "The remaining notes are on the crystal's structure and ground state.", "The gap in r²SCAN is typically 20 to 30% too narrow, by our tests."], "structure": {"cell": {"a": 11.519, "b": 8.404, "c": 11.715, "beta": 111.16}, "sites": [["Rb", "2e", 0.0114, 0.25, 0.0296], ["Rb", "2e", 0.4439, 0.25, 0.0529], ["Rb", "2e", 0.5299, 0.25, 0.4662], ["Rb", "2e", 0.9201, 0.25, 0.4186], ["Sc", "4f", 0.2941, 0.5036, 0.2093], ["Si", "4f", 0.0196, 0.5666, 0.2527], ["Si", "4f", 0.2276, 0.0624, 0.4621], ["Si", "4f", 0.2451, 0.5631, 0.891], ["Si", "4f", 0.3898, 0.0604, 0.7284], ["O", "2e", 0.0293, 0.25, 0.758], ["O", "2e", 0.1923, 0.25, 0.4644], ["O", "2e", 0.4015, 0.25, 0.712], ["O", "2e", 0.719, 0.25, 0.1151], ["O", "4f", 0.0922, 0.5276, 0.399], ["O", "4f", 0.1039, 0.5299, 0.1752], ["O", "4f", 0.1045, 0.5457, 0.7887], ["O", "4f", 0.2552, 0.5047, 0.0222], ["O", "4f", 0.2786, 0.5038, 0.6035], ["O", "4f", 0.3212, 0.025, 0.3948], ["O", "4f", 0.3423, 0.0331, 0.843], ["O", "4f", 0.4831, 0.0286, 0.2504], ["F", "2e", 0.2747, 0.25, 0.1925], ["F", "2e", 0.6855, 0.25, 0.7726]], "relaxed_in": "r²SCAN", "starting_structure": "a measured one from the Crystallography Open Database"}, "values": {"electron_mass_mₑ": 0.52, "electron_masses_by_direction_mₑ": {"along b": 0.5, "at 5° from [101]": 0.51, "at 4° from [10−1]": 0.54}, "electron_density_of_states_mass_mₑ": 0.51, "effective_density_of_conduction_states_at_300_K_per_cm3": 9.2e+18, "conduction_bottom_at": "Γ", "distance_to_the_next_conduction_band_eV": 0.25, "hole_mass_mₑ": 35, "hole_masses_by_direction_mₑ": {"along b": 30, "at 13° from the normal to the ab plane": 33, "at 13° from a": 46}, "hole_density_of_states_mass_mₑ": 15, "effective_density_of_valence_states_at_300_K_per_cm3": 1.5e+21, "valence_top_at": "zone-boundary point k = (0.5, 0, −0.5)", "distance_to_the_next_valence_band_eV": 0.0}, "ground_state": {"method": "r²SCAN", "program": "dft", "energy_above_hull_meV_per_atom": 0, "magnetic_order": "none"}, "run_times": {"this_property": ["r²SCAN single point with band energies, 5 runs (72 atoms, 12 k-points): from 17 s (bands at 22 k-points) to 2.8 min (bands at 320 k-points) on 16 vCPUs (AMD EPYC), summing to 7.3 min.", "BoltzTraP2, band interpolation and Boltzmann transport (72 atoms, 24 bands, 242 irreducible k-points): 4 s on 4 vCPUs (Intel Xeon).", "Together these used 2.0 vCPU-hours."]}}